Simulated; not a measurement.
{"material": "amorphous Hf₆₀La₃₃Sc₇ oxide", "family": "amorphous high-κ oxides", "design": {"base": "Hf", "second": "La", "second_percent": 33, "third": "Sc", "third_percent": 7, "fourth": null, "fourth_percent": 0, "nitrogen": 0}, "nominal_atomic_percent": {"Hf": 21.43, "La": 11.79, "O": 64.29, "Sc": 2.5}, "method": "The learned potential PET-MAD-S 1.6 cooled 6 melts of about 98 atoms (starting temperature 4300 to 4500 K) at 94 to 99 K/ps, with its pressure corrected to DFT's, to 45% of their starting temperature, and then to 300 K in a few ps. r²SCAN+rVV10 then relaxed each glass's atoms and volume at 0 K. Springs kept the hot anions from pairing. So fast a quench leaves more disorder than a real glass has, and the composition may really crystallise or unmix. VASP then calculated the cells in r²SCAN+rVV10 at one k-point, without spin. A cell counts as relaxed if no force is over 0.15 eV/Å. A learned potential proposes how the ions follow a strain or a field, and directions in which it slides are pinned. That can leave one cell's modulus a fifth too high. The moduli are Voigt's averages, an upper bound. Neighbours are counted within 1.32 times the cation's usual distance to its three nearest anions, and their means are over the cations. The mean bond length averages each kind of bond's median. The formation energy is from the elements' crystals and molecules, whose runs had their own cutoff and k-meshes, with no correction. The electrons' responses are plain r²SCAN's. The spectrum is of independent electrons on a finer mesh, with the empty bands raised by HSE06's shift. Tauc's line is fitted where α is 30,000 to 200,000 per cm, and no gap is given where it ends well below the cells' lowest transitions. The index is at 633 nm, from ε∞ in a finite field, with that spectrum's dispersion.", "check_against_measurements": {"summary": "Against measurements on dense films and bulk glasses of oxides and oxynitrides, this method's mean error, and its root-mean-square error in a change, were: density 1% low and 5% (45 cases); Young's modulus 18% low and 21% (29 cases); index 1% high and 3% (34 cases); dielectric constant κ 3% low and 37% (76 cases); Tauc gap 13% low and 23% (31 cases, and 1 with no value). Over amorphous materials of all sorts, they were 1% high and 2% for 50 bond lengths, and 1% high and 13% for 53 coordination numbers. No formation energy or thermal conductivity was compared.", "properties": {"density": {"bar": "met", "least_change_taken_as_resolved": "12%"}, "Young's modulus": {"bar": "missed, with an error in a change of 21% (23% among films), against a bar of 11% and 64% for predicting no change", "least_change_taken_as_resolved": "26%"}, "refractive index": {"bar": "missed, with an error in a change of 4.1% among films, against a bar of 3.5% and 19% for predicting no change", "least_change_taken_as_resolved": "7%"}, "dielectric constant κ": {"bar": "missed, with an error in a change of 37% (45% among films), against a bar of 15% and 90% for predicting no change", "least_change_taken_as_resolved": "57%"}, "Tauc gap": {"bar": "missed, with an error in a change of 23%, against a bar of 9% and 39% for predicting no change", "least_change_taken_as_resolved": "26%"}, "mean bond length": {"bar": "missed, with an error in a change of 2.7% among films, against a bar of 2% and 22% for predicting no change", "least_change_taken_as_resolved": "4%"}, "mean coordination number": {"bar": "missed, with an error in a change of 13% (15% among films), against a bar of 10% and 69% for predicting no change", "least_change_taken_as_resolved": "17%"}}}, "known_limit": "In the comparison with measurements, five of nine films with much La or Zr had a calculated κ of 1.6 to 1.8 times the measured one, though two of LaLuO₃ had a third too little. So a rise in κ that comes from adding either may not be real.", "density_g_per_cm3": {"mean": 7.844, "standard_error": 0.062, "cells": 6}, "youngs_modulus_gpa": {"mean": 117.264, "standard_error": 6.771, "cells": 6}, "refractive_index": {"mean": 2.055, "standard_error": 0.01, "cells": 4}, "static_dielectric_constant": {"mean": 20.674, "standard_error": 0.511, "cells": 4}, "tauc_gap_ev": {"mean": 5.317, "standard_error": 0.031, "cells": 4}, "mean_coordination": {"mean": 6.384, "standard_error": 0.081, "cells": 6}, "mean_bond_length_angstrom": {"mean": 2.24, "standard_error": 0.004, "cells": 6}, "formation_energy_ev_per_atom": {"mean": -3.752, "standard_error": 0.007, "cells": 6}, "reuss_lower_bound_on_youngs_modulus_gpa": 103.41, "neighbours": {"Hf": {"O": {"number": 6.024, "median_distance_angstrom": 2.086}}, "La": {"O": {"number": 7.217, "median_distance_angstrom": 2.497}}, "O": {"Hf": {"number": 2.013, "median_distance_angstrom": 2.086}, "La": {"number": 1.311, "median_distance_angstrom": 2.497}, "Sc": {"number": 0.221, "median_distance_angstrom": 2.107}}, "Sc": {"O": {"number": 5.6, "median_distance_angstrom": 2.107}}}, "spectrum": {"note": "Near and below the gap it includes the defect states that so fast a quench leaves.", "photon_energy_ev": [4.3, 4.8, 5.3, 5.8, 6.3, 6.8, 7.3, 7.8, 8.3], "epsilon_2": [0.0, 0.004, 0.045, 0.321, 1.131, 2.688, 3.994, 4.704, 4.967]}, "notes_on_the_results": {"remarks": ["HSE06's highest filled and lowest empty levels at Γ, which may be a defect's, lie 5.00, 5.11, 4.94, 4.76 eV apart in the cells. It puts the six levels on each side of the gap 1.12 eV further apart, on average, than r²SCAN does.", "Tauc's line is fitted to the cells' mean r²SCAN spectrum of independent electrons, raised by that much, where α is 30,000 to 200,000 cm⁻¹. α first reaches 10,000 cm⁻¹ at 5.50 eV and 100,000 cm⁻¹ at 6.20 eV.", "The cells' own indices are 2.046, 2.084, 2.049, 2.040, and those cells' mean density is 7.805 g/cm³."]}, "run_times": ["melt and quench on the learned potential PET-MAD-S 1.6 (with VASP's single points, to correct its pressure), 6 runs (98 to 101 atoms): 8,940 to 13,929 s each on 4 vCPUs (AMD EPYC).", "r²SCAN+rVV10 relaxation in VASP, 6 runs (98 to 101 atoms): 363 to 12,028 s each on 16 vCPUs (AMD EPYC, Intel Xeon).", "r²SCAN response to a field in VASP, 4 runs (98 to 101 atoms): 2,256 to 3,784 s each on 16 vCPUs (AMD EPYC, Intel Xeon).", "r²SCAN+rVV10 force constants in VASP, 4 runs (98 to 101 atoms): 871 to 2,076 s each on 16 vCPUs (AMD EPYC, Intel Xeon).", "r²SCAN+rVV10 elastic constants in VASP, 6 runs (98 to 101 atoms): 1,304 to 4,141 s each on 16 vCPUs (AMD EPYC, Intel Xeon).", "HSE06 levels in VASP, 4 runs (98 to 101 atoms): 256 to 661 s each on 16 vCPUs (AMD EPYC, Intel Xeon).", "r²SCAN optical spectrum in VASP, 4 runs (98 to 101 atoms): 968 to 1,320 s each on 16 vCPUs (AMD EPYC)."]}